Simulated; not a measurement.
{"film": "amorphous InGaZnO₄", "defect": "one added H", "series": "Added H atoms in amorphous InGaZnO₄, from site to site", "method": "Plane-wave PAW DFT in our DFT code, at the one k-point (¼, ¼, ¼) and at the film's own fixed lattice. r²SCAN found the structures, with the middle of a smooth cutoff at 330 eV in the searches and then at 540 eV. HSE06, DD-PBE0 and HISS are single points at those structures, at 510 eV. DD-PBE0 has 1/ε∞ = 0.276 of exact exchange, by the film's calculated ε∞, and HISS is a double range-separated hybrid. An even number of electrons was relaxed without spin, and then tested for a lower magnetic state in r²SCAN, but in the hybrids only at saddles with a narrow gap. \"HSE06, relaxed\" is no single point, but has each structure converged again in HSE06. At each charge DFT relaxed starting structures about the site, and for a full shell that stayed there a learned potential proposed more. The lowest form at the site was taken, which needn't be the lowest in the cell. Where hops were searched, it then settled, step by step, into any lower minimum that it reaches with its electrons kept, either over less than 0.2 eV or, if that minimum is no hop away, by a way no higher than its lowest hop. Values are for the settled form unless they say otherwise. H was searched throughout one sphere, of radius 3.5 Å about an O, so its forms lie at different places. At +1 it's a hydroxyl. At −1 it was searched as H⁻ on metal, and separately as a hydroxyl beside two electrons that metals trap within 4.2 Å of the H, and a level takes the lower of those in each method unless it says otherwise. That second search mostly began by drawing two metals together as the O between them made way. It had no learned potential, hops or settling, so how fast its form arises is unknown, and charge 0 wasn't started from it. A formation energy has the Fermi level at the conduction edge, counts O from ½O₂ and H from ½H₂ at rest, and has Kumagai and Oba's correction for a charge's images. A level (q/q′) is the Fermi level at which those charges tie. Levels are counted from the same method's conduction edge in the perfect cell, with its atoms at rest, so a negative one is in the gap and a positive one in the band. That edge is at Γ, from a 2×2×2 mesh. Electrons that spread over more than a quarter of the atoms are the band's, and give no value. Atoms' shares and charges, lengths and harmonic wavenumbers are r²SCAN's. A free energy adds the ideal gas and three modes for each atom that comes or goes, and no other change in the film's vibrations or edges. To see whether the glass itself had relaxed, each full shell's form was undone, with any missing O put back in the best of up to 25 holes. A form one hop away wasn't, and may include such a gain. It's the end of one of the lowest few hops, and others may end lower. In, Ga and Zn count as bonded to O within 2.65, 2.35 and 2.5 Å, and to H within 2.45, 2.2 and 2.25. A bond to O is broken or made if it passes that by 0.15 Å on both sides. Coordinates are in Å from the O, the vacant site, the H or the middle of two H.", "film's_making": "The film is modelled by 8 cubic, periodic and stoichiometric cells of 168 atoms, with no surface and no hydrogen of their own. A learned potential cooled each from a melt, at 10 K/ps from 1,900 to 700 K, at no pressure. r²SCAN relaxed the cells to zero pressure, though a cube keeps a shear stress of about 1 GPa, and aged them: it put a vacancy (neutral, and +2) or a proton at each O, or a hydride beside each metal atom, relaxed, undid that and relaxed again, and kept any form that was over 0.04 eV lower with no O–O or metal–metal bond. A wider search can still find lower ones. A sputtered or ALD film isn't made so, and its structure may differ.", "known_errors": "At 34 sites r²SCAN's search was repeated with twice the effort and another seed. Of their 60 forms, 49 kept their energy within 0.05 eV. Seven came out lower, by up to 0.4 eV (about 30% of r²SCAN's gap), and four higher, by up to 0.75. Forms in five compositions were relaxed again in cells eight times as large, in r²SCAN at the lower cutoff and with no new search. Some bare vacancies then gave their electrons to the band, and fell by 0.4 to 1.5 eV (30% of r²SCAN's gap or more), so the small cell can hold forms that a film wouldn't. They were all three neutral ones whose filled level lay within 0.3 eV of the conduction edge, three of 13 from there to 0.7, and seven of nine at +1 within 0.6, but none of 13 deeper forms. With electrons kept at the defect, 39 levels moved by 0.05 eV (root mean square; 4% of that gap), and 81 formation energies by 0.06, but 20 others, in which more than five atoms move over 0.5 Å, by 0.18 (15%). At the same structures, 16 r²SCAN levels differed in VASP by 0.04 eV, and 40 formation energies by 0.07 (root mean squares; 3 and 5% of the gap). From each method's conduction edge, 29 levels lay on average 0.57 eV higher in r²SCAN than in the RPA with G₀W₀'s edge, and 0.40 higher in HSE06 (19 and 14% of G₀W₀'s gap). DD-PBE0's and HISS's differed from the RPA's by 2 and 5% of it (root mean squares), though their gaps are 17% wider. Those tests were made before the hydroxyl was searched at −1. With about twice the starts its energy stayed within 0.05 eV at 17 of 24 sites, fell at six, by up to 0.3 eV (about 25% of r²SCAN's gap), and rose at one, by 0.4. A site then also starts from the whole cell's other minima, which lowered about one in eight, by a median of 0.3 eV and up to 1.2. Others may be missed by as much. In cells eight times as large, 20 forms with two electrons trapped beside one H were relaxed again too. Five of the nine whose filled level lay over r²SCAN's conduction edge or within 0.3 eV of it gave them to the band, but none of 11 deeper ones. With their electrons kept, their levels moved by 0.05 eV (root mean square; 3% of r²SCAN's gap). With the hydroxyl, 13 r²SCAN levels differed in VASP by 0.02 eV (2% of the gap), and 11 lay on average 0.57 eV over the RPA's, HSE06's 0.36 over, DD-PBE0's 0.04 under and HISS's 0.06 over (19, 12, 1 and 2% of G₀W₀'s gap). The correction for images puts its whole charge at the H, which by a model of two point charges lowers its level by about 0.02 eV.", "lab_check": "We found no measured thermodynamic level or formation energy of this defect in an amorphous film, so those and their trends with composition are unchecked. r²SCAN and HSE06 make H a shallow donor in crystalline ZnO, In₂O₃ and β-Ga₂O₃, as H or muonium is observed to be, while DD-PBE0 and HISS put its (+1/−1) level 0.3 eV under β-Ga₂O₃'s conduction edge. In dense amorphous InGaZnO₄ each method makes the lowest H⁺ stabler than the lowest H⁻ up to the conduction edge, in all eight cells, and in HSE06 no neutral atom was stable at any of 58 sites, as measured carriers and muons imply. A hydroxyl beside two trapped electrons, which was searched after that check, is stabler than the cell's lowest H⁺ at the edge in one of them in DD-PBE0 and HISS, and in none in r²SCAN or HSE06. With no bar set, H⁻'s filled level there (at the 50 or so sites where it stood out from the valence band) was on average 27% shallower in HSE06 than a measured state that grows with H but may be OH's, and 3 to 6% deeper in HISS and DD-PBE0. Five of hydrogen's harmonic wavenumbers in crystalline ZnO and In₂O₃ were 5.3% from measured ones in r²SCAN (root mean square, with the stretches' anharmonicity taken out), which just misses our bar of 5%. HSE06's gap of amorphous InGaZnO₄ is 21% under measured ones, and DD-PBE0's and HISS's are 8 to 9% over.", "cell": {"atoms": "In24 Ga24 Zn24 O96", "side_Å": 12.93, "film's_density_g/cm³": 5.84}, "site": "cell 1, site 98, an O that was chosen at random, apart from its cell's others", "cell's_gap_eV": {"r²SCAN": 1.29, "HSE06": 2.4, "DD-PBE0": 3.35, "HISS": 3.29, "HSE06, relaxed": 2.44}, "calculated_static_permittivity_in_the_correction": 13.1, "charges": [{"charge": "+1", "starting_structures": "56, of which 6 went to another place or bonding", "hydrogen_is": "a hydroxyl", "hydrogen": [{"nearest_O_Å": 0.979, "next_O_Å": 1.97, "between_those_O_Å": 2.92, "nearest_O's_metals": "In at 2.13 Å (5 O), In at 2.19 Å (6 O)", "Bader_charge_e": 0.58}], "from_the_chosen_site_Å": 4.43, "film's_change": {"furthest_move": "Zn by 0.83 Å", "move_over_0.5_Å": "2 Zn", "bonds_broken": "1 In–O and 2 Zn–O", "bonds_made": "1 Zn–O"}, "atoms_within_3.5_Å_xyz": "H 0.00 0.00 0.00; O -0.84 0.50 -0.07; O 1.51 -1.22 -0.33; Zn 0.47 -0.82 -2.12; In -0.43 2.01 1.38; In -2.37 -1.01 -0.40; O -0.82 -2.06 -1.63; Ga 2.11 -1.19 1.40; O 2.11 0.57 1.89; O -1.36 -2.33 1.05; Zn 0.20 -2.95 -0.11; O 1.18 2.72 0.25; O -0.77 0.55 2.88; O 0.24 0.91 -2.94; O 1.03 -2.16 2.52; O -2.79 0.27 -2.06", "H's_wavenumbers_cm⁻¹": [3452, 1107, 725], "formation_energy_eV": {"r²SCAN": -0.84, "HSE06": -0.74, "DD-PBE0": -0.36, "HISS": -0.5, "HSE06, relaxed": -0.71}, "of_which_the_images'_correction_in_r²SCAN_eV": 0.1, "to_add_for_a_free_energy_eV": {"for its H, against 0.05 bar of H₂": {"100 °C": 0.44}}}, {"charge": "0", "searched_without": "any start from the hydroxyl beside trapped electrons, which with one electron may be a form too, and the lowest", "starting_structures": "2, of which 2 gave electrons to the conduction band", "no_form": "r²SCAN found none here, and the hybrids weren't tried."}, {"charge": "−1", "searched_as": "H⁻ on metal", "starting_structures": "45, of which 12 went to another place or bonding and 11 gave electrons to the conduction band", "hydrogen_is": "H on metal", "hydrogen": [{"nearest_O_Å": 2.459, "its_metals": "Ga at 1.54 Å (4 O)", "Bader_charge_e": -0.38}], "from_the_chosen_site_Å": 2.47, "film's_change": {"furthest_move": "O by 1.11 Å", "move_over_0.5_Å": "2 O and 1 Zn", "bonds_broken": "1 Ga–O", "bonds_made": "2 In–O and 1 Zn–O"}, "atoms_within_3.5_Å_xyz": "H 0.00 0.00 0.00; Ga -1.28 -0.83 -0.22; Zn 0.79 0.04 -2.15; O 1.80 -0.51 1.59; Ga 0.55 2.44 -0.07; O 1.50 -1.57 -1.31; O 1.63 1.55 -1.21; O -0.65 2.14 1.25; O -1.11 -0.27 -2.36; O -1.32 -1.46 1.77; O -2.86 0.19 -0.29; Ga 2.56 -1.40 0.14; Zn 0.35 -1.13 2.72; O -1.98 -2.52 -0.66; Ga -1.37 1.55 2.79; O -0.90 3.21 -1.03; In -2.48 1.35 -2.07", "H's_wavenumbers_cm⁻¹": [1984, 816, 664], "highest_filled_Kohn–Sham_level_with_over_8%_on_H,_where_near_or_over_the_valence_edge_eV": {"r²SCAN": -1.27, "HSE06": -2.2, "DD-PBE0": -3.12, "HISS": -3.02}, "formation_energy_eV": {"r²SCAN": 1.57, "HSE06": 1.47, "DD-PBE0": 1.07, "HISS": 1.17}, "of_which_the_images'_correction_in_r²SCAN_eV": 0.07, "to_add_for_a_free_energy_eV": {"for its H, against 0.05 bar of H₂": {"100 °C": 0.33}}}, {"charge": "−1", "searched_as": "a hydroxyl beside two trapped electrons", "starting_structures": "104, of which 52 gave electrons to the conduction band, 15 went to another place or bonding and 3 trapped their charge elsewhere in the film", "hydrogen_is": "a hydroxyl", "hydrogen": [{"nearest_O_Å": 0.984, "next_O_Å": 1.71, "between_those_O_Å": 2.54, "nearest_O's_metals": "Ga at 1.96 Å (4 O), Zn at 2.16 Å (4 O), Ga at 2.17 Å (5 O)", "Bader_charge_e": 0.6}], "trapped_electrons": {"of_the_highest_filled_level": "In with 4 O has 28% (and gains 0.83 e), Zn with 4 O has 8% (and gains 0.13 e)", "closest_of_those_metals": "In–Zn at 2.88 Å, against 3.25 in the perfect film"}, "from_the_chosen_site_Å": 2.63, "film's_change": {"furthest_move": "O by 1.46 Å", "move_over_0.5_Å": "2 O", "bonds_broken": "1 In–O", "bonds_made": "1 Ga–O"}, "atoms_within_3.5_Å_xyz": "H 0.00 0.00 0.00; O 0.06 -0.97 -0.16; O -1.18 1.21 0.26; Zn -0.33 -1.19 1.95; Ga -2.02 -0.80 -0.78; Ga 1.82 -1.49 -0.83; Ga -0.34 2.44 -0.79; O 0.80 1.68 -2.00; O -2.16 -1.45 1.07; O -1.58 -0.06 -2.45; Zn 0.24 0.03 -2.93; In 2.31 -0.02 1.88; Ga -2.10 1.41 1.83; O 1.25 -1.56 -2.53; O -1.06 0.44 3.04; O 3.19 -0.19 -1.00; O 2.69 2.01 0.99", "H's_wavenumbers_cm⁻¹": [3348, 959, 908], "trapped_electrons'_Kohn–Sham_level_eV": {"r²SCAN": 0.01, "HSE06": -0.45, "DD-PBE0": -1.25, "HISS": -0.82, "HSE06, relaxed": -0.6}, "formation_energy_eV": {"r²SCAN": 1.43, "HSE06": 1.27, "DD-PBE0": 0.91, "HISS": 1.17, "HSE06, relaxed": 1.23}, "of_which_the_images'_correction_in_r²SCAN_eV": 0.09, "to_add_for_a_free_energy_eV": {"for its H, against 0.05 bar of H₂": {"100 °C": 0.44}}, "relaxed_at_+1,_in_r²SCAN_at_the_lower_cutoff": {"over_the_form_given_at_+1_eV": 0.26, "film's_furthest_atom_from_its_first_place_Å": 0.38}}], "level_(+1/−1)_from_the_conduction_edge_eV": {"r²SCAN": 1.14, "HSE06": 1.0, "DD-PBE0": 0.64, "HISS": 0.84, "HSE06, relaxed": 0.97}, "that_level_with_each_form_at_−1_eV": {"searched as H⁻ on metal": {"r²SCAN": 1.21, "HSE06": 1.1, "DD-PBE0": 0.71, "HISS": 0.84}, "searched as a hydroxyl beside two trapped electrons": {"r²SCAN": 1.14, "HSE06": 1.0, "DD-PBE0": 0.64, "HISS": 0.84, "HSE06, relaxed": 0.97}}, "stable_charge_at_the_conduction_edge,_before_any_hop": {"r²SCAN": "+1", "HSE06": "+1", "DD-PBE0": "+1", "HISS": "+1", "HSE06, relaxed": "+1"}, "those_methods_agree_on_it": true, "notes": ["At charge +1, it settled outside the places or the bonding that were searched, and the values are for where it went.", "In the first form at −1, relaxing in HSE06 led to another structure, with a move of 0.8 Å, so that has no value.", "In the second form at −1, in r²SCAN, the highest filled level lies over the conduction edge or within 0.3 eV of it, so in a larger cell the band may take its electrons."], "note_on_the_runs": "A run of rough relaxations has up to four, with the time of all and the steps of the longest.", "run_times": ["rough r²SCAN relaxations of a search, in our DFT code, 56 runs (168 to 169 atoms): 51 to 3,785 s each on 4 vCPUs (AMD EPYC, Intel Xeon).", "relaxations with a learned potential, and not DFT, 2 runs (169 atoms): 7 to 9 s each on one shared H100.", "rough r²SCAN relaxations of a search, in our DFT code, 5 runs (168 to 169 atoms): 46 to 600 s each on 8 vCPUs (AMD EPYC).", "r²SCAN relaxation and single point, in our DFT code, 5 runs (168 to 169 atoms): 214 to 387 s each on 8 vCPUs (AMD EPYC, Intel Xeon).", "single points in HSE06, DD-PBE0, HISS, with the search for lower states, in our DFT code, 2 runs (169 atoms): 41 to 51 s each on one H100.", "HSE06 relaxation and single point, in our DFT code, 3 runs (168 to 169 atoms): 20 to 26 s each on one H200.", "r²SCAN force constants by finite differences, in our DFT code, 3 runs (169 atoms): 220 to 1,281 s each on 8 vCPUs (AMD EPYC, Intel Xeon).", "single points in HSE06, DD-PBE0, HISS, with the search for lower states, in our DFT code, 2 runs (168 to 169 atoms): 38 to 60 s each on one H200.", "the molecule H₂ in each method, in our DFT code (2 atoms): 114 s on 8 vCPUs (AMD EPYC).", "HSE06 relaxation and single point, in our DFT code (169 atoms): 33 s on one H100.", "single points in r²SCAN, HSE06, DD-PBE0, HISS, with the search for lower states, in our DFT code (168 atoms): 117 s on one H200.", "single points in HSE06, with the search for lower states, in our DFT code (168 atoms): 53 s on one H200."]}